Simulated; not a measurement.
{"formula": "BaPuBr6", "space_group": "R-3", "property": "relaxed structure and formation energy", "method": {"name": "r²SCAN+U (U = 1 eV on Pu)", "program": "dft", "known_error": "On 18 oxides and halides of Np and Pu in our tests, each left out of the fit of its elements' energies, it missed measured formation enthalpies by 0.04 eV per atom on average, but, partly against estimated enthalpies, it put some halides 0.05 to 0.27 too low."}, "notes": ["A learned potential took the relaxation's first steps, and DFT finished it. No distortion of lower symmetry was looked for, except any that an order of spins or orbitals brings, so the crystal may be unstable against one.", "The values with spin–orbit coupling rest on a further run, with no atom moved and the spins started along c. All the others leave it out.", "The hull is built from a list of measured and predicted phases of these elements, in the same method. Most of those were relaxed by a learned potential and then loosely by DFT, which in a few left the potential's cell as it was.", "The energies of the metals with a U, and of O₂, F₂ and Cl₂, each have a shift that is fitted to measured formation enthalpies.", "The density takes Pu's mass number as 244.", "The formation energy is relative to bcc Ba, Pu's fitted energy and solid Br₂.", "Our list of phases has no other structure of this formula, so none was compared.", "The moments on plutonium are the spins alone, without the orbital moment, which opposes the spin and is usually as large or larger. The real moments on plutonium, and their order, may be quite different, or they may vanish.", "Plutonium has no stable isotope, so this crystal is radioactive.", "The formation energy isn't corrected for spin–orbit coupling.", "In our tests on NpO₂ and PuO₂, the gap in r²SCAN+U was 0.9 to 1.4 eV too narrow (against the measured gaps in McCleskey et al., J. Appl. Phys. 113, 013515, 2013).", "r²SCAN+U can choose the wrong magnetic order, or give one to a crystal that really has none."], "caution": "Some of these results are doubtful; see the notes after them.", "values": {"formation_energy_eV_per_atom": -1.911, "energy_above_hull_meV_per_atom": 35, "band_gap_eV": 1.22, "gap_is_direct": false, "least_direct_gap_eV": 1.3, "density_g_per_cm3": 4.62, "volume_Å3_per_atom": 38.68, "magnetic_order": "ferromagnetic", "kind_of_order_is_decided_in_this_method": false, "net_moment_μB_per_formula_unit": 4.0, "band_gap_with_spin_orbit_eV": 1.31, "dimensions_of_bonding": 3, "is_polar": false, "nearest_neighbours_Å": {"Pu–Br": 2.77, "Ba–Br": 3.25}, "neighbours": {"Ba": "6 Br at 3.25 Å [BaBr₆ octahedron]", "Pu": "6 Br at 2.77 Å [PuBr₆ octahedron]", "Br": "1 Pu at 2.77 Å and 1 Ba at 3.25 Å"}, "lowest_mixture_of_other_formulas": [{"formula": "PuBr3", "space_group": "C2/m", "share_of_atoms": 0.5, "formation_energy_eV_per_atom": -1.983, "structure_is_from": "the Materials Project"}, {"formula": "BaBr2", "space_group": "Pnma", "share_of_atoms": 0.375, "formation_energy_eV_per_atom": -2.547, "structure_is_from": "the Materials Project"}, {"formula": "Br2", "share_of_atoms": 0.125}], "energy_above_that_mixture_meV_per_atom": 35}, "structure": {"cell": {"a": 7.18, "c": 20.793}, "sites": [["Ba", "3a", 0, 0, 0], ["Pu", "3b", 0, 0, 0.5], ["Br", "18f", 0.0049, 0.3768, 0.088]], "relaxed_in": "r²SCAN+U (U = 1 eV on Pu)", "before_relaxation": {"source": "a calculated one from the Alexandria database", "space_group": "R-3", "cell": {"a": 7.311, "c": 21.209}, "sites": [["Ba", "3a", 0, 0, 0], ["Pu", "3b", 0, 0, 0.5], ["Br", "18f", 0.0107, 0.3676, 0.0919]]}}, "notes_on_the_results": {"notes": ["Through its 6 Br, Ba shares corners with 6 Pu. Through its 6 Br, Pu shares corners with 6 Ba.", "The relaxed crystal is itself among the listed phases, one from Alexandria.", "The magnetic order is undecided, since the lowest states are too close to rank with confidence. The spins lie 7.2 Å or more apart and hardly couple, so they would be paramagnetic at all but the lowest temperatures.", "The gap depends on the order: in r²SCAN+U and on the same k-points, another state, with opposed spins and no net moment, has a gap that is 0.08 eV wider.", "Occupations of the f shells' natural orbitals, out of 1 for each spin, with U = 1 eV on Pu: Pu, majority 0.99 × 4, 0.23 × 2, 0.10 and minority 0.11 × 2, 0.09, 0.03 × 3, 0.00. These 5f orbitals are found without spin–orbit coupling, which would mix them, so the real states are combinations of them.", "The electrons with a U may settle in several states, and this is the lowest that a search found in this cell.", "The band gap is indirect, from Γ to the zone-boundary point k = (0, 0, 1.5). Both edges of the gap belong to the majority spin. The least direct gap within one spin lies at a point near k = (0.29, −0.16, 0.01). Here k is in the reciprocal axes of the conventional cell."]}, "run_times": {"relaxation_and_ground_state": ["The learned potential PET-OMat, first guess at the structure, which DFT may not use (8 atoms): 8 s on 4 vCPUs (AMD EPYC).", "r²SCAN+U single point, 7 runs (spin-polarised): from 18 s (8 atoms, 25 k-points, light settings) to 81 s (8 atoms, 50 k-points) on 4 vCPUs (Intel Xeon), summing to 4.3 min.", "r²SCAN+U single point, 2 runs (16 atoms, 16 k-points, spin-polarised, light settings): 16 to 36 s each on 16 vCPUs (Intel Xeon).", "r²SCAN+U search for the lowest filling of the orbitals, 2 runs (8 atoms, 2×2×2 k-mesh, spin-polarised, light settings): 27 to 69 s each on 4 vCPUs (Intel Xeon).", "r²SCAN+U relaxation, 4 runs (spin-polarised): from 43 s (8 atoms, 200 k-points, 2 steps) to 3.7 min (16 atoms, 100 k-points, 2 steps) on 16 vCPUs (Intel Xeon), summing to 7.0 min.", "r²SCAN+U single point with band energies, 2 runs (8 atoms, 200 k-points, spin-polarised): 23 s (bands at 50 k-points) and 41 s (bands at 22 k-points) on 16 vCPUs (Intel Xeon).", "r²SCAN+U single point with band energies (8 atoms, 25 k-points, bands at 13 k-points, spin-polarised): 51 s on 4 vCPUs (Intel Xeon).", "r²SCAN+U+SOC single point with band energies (8 atoms, 25 k-points, bands at 13 k-points): 47 s on 16 vCPUs (Intel Xeon).", "Together these used 3.1 vCPU-hours."]}}